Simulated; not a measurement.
{"formula": "Cu2ZnSnSeS3", "space_group": "P1", "property": "surface energy and band edges", "of": {"face": "(1 1 -1)", "terminations": ["Se, with CuZn at 0.13 Å beneath it as cut", "SnS2, with Cu at 0.12 Å beneath it as cut"]}, "method": {"name": "r²SCAN on a slab, with HSE06 for the band edges that are marked so", "program": "dft", "known_error": "In our tests on ten faces, ionisation energies were on average 0.4 eV off in HSE06 and 0.8 in r²SCAN, and up to 1.1 and 1.7 too low (MgO), and seven faces' affinities 0.3 and 0.4 eV off on average, and up to 0.9 and 1.2; the surface energy is untested."}, "notes": ["The band edges given are the crystal's own.", "The surface stress is rough: in our test on one face of a metal, it went from 0.8 to 1.9 N/m with the mesh and the thickness.", "The cut breaks 2.4 Cu–S (2.30 Å), 2.4 Cu–Se (2.44 Å), 2.4 Sn–S (2.45 Å) and 2.4 Zn–S (2.35 Å) bonds per nm², for the two new faces together.", "The slab's two sides differ, so its energy and stress are their means, and any pair of numbers is in the order of the terminations.", "The slab is bare and stoichiometric. A learned potential (PET-OMat) chose its cut and starting positions, from which r²SCAN relaxed it, with its middle held. A reconstruction may have been missed.", "The values leave out spin–orbit coupling.", "The remaining notes are on the crystal's structure and ground state.", "r²SCAN puts Cu's and Ag's filled d levels too high, so such a compound's gap is typically 0.6 to 1.1 eV too narrow, and can close."], "caution": "Some of these results are doubtful; see the notes after them.", "values": {"mean_surface_energy_J_per_m2": 0.54, "ionisation_energy_eV": [5.57, 5.26], "electron_affinity_eV": [5.2, 4.89], "ionisation_energy_hse06_eV": [6.27, 5.44], "electron_affinity_hse06_eV": [5.11, 4.28], "work_function_eV": [5.57, 5.26], "mean_tensile_surface_stress_averaged_over_directions_N_per_m": 0.5, "outer_atoms_move_out_from_slab_middle_A": [{"Se": 0.04}, {"S": 0.02, "Sn": 0.12}]}, "structure": {"cell": {"a": 5.484, "b": 5.479, "c": 6.722, "alpha": 114.16, "beta": 114.22, "gamma": 89.84}, "sites": [["Cu", "1a", 0, 0, 0], ["Cu", "1a", 0.2061, 0.736, 0.4715], ["Zn", "1a", 0.4732, 0.5179, 0.9916], ["Sn", "1a", 0.7311, 0.2601, 0.4845], ["Se", "1a", 0.5979, 0.1151, 0.7468], ["S", "1a", 0.1143, 0.6496, 0.7428], ["S", "1a", 0.3364, 0.3847, 0.2277], ["S", "1a", 0.8604, 0.8702, 0.2272]], "relaxed_in": "r²SCAN", "starting_structure": "a calculated one from the Materials Project", "slab": {"atoms": 40, "thickness_A": 19.4, "surface_cell": {"a": 6.71, "b": 6.71, "gamma": 109.6}}}, "ground_state": {"method": "r²SCAN", "program": "dft", "energy_above_hull_meV_per_atom": 13, "magnetic_order": "none"}, "notes_on_the_results": {"notes": ["The slab has no gap, because its faces have states of their own or charge passes between them. Moments or a larger reconstruction could open a gap and lower the energy.", "HSE06 was run on a mesh that is coarse for a slab with no gap, so its band edges are less sure.", "HSE06 changes the step in potential across the face by 0.5 eV, far more than usual, so its band edges are less sure.", "Another cut of this face gives 0.55 J/m², as the mean of its two sides."]}, "run_times": {"this_property": ["The learned potential PET-OMat, first guess at the structure, which DFT may not use (8 atoms): 6 s on 4 vCPUs (AMD EPYC).", "The learned potential PET-OMat, screening and relaxations of candidate slabs, 6 runs (at most 128 atoms): from 36 s (1 face) to 2.7 min (14 faces) on 16 vCPUs, summing to 7.8 min.", "r²SCAN single point, 40 runs: from 20 s (16 atoms, 105 k-points) to 12 min (80 atoms, 54 k-points, cell with vacuum) on 16 vCPUs (AMD EPYC), summing to 98 min.", "r²SCAN single point, 8 runs: from 34 s (8 atoms, 210 k-points) to 42 s (24 atoms, 9 k-points, cell with vacuum) on 4 vCPUs (AMD EPYC), summing to 5.1 min.", "r²SCAN relaxation in a fixed cell, 6 runs (cell with vacuum): from 55 s (24 atoms, 16 k-points, 5 steps) to 2.1 min (40 atoms, 36 k-points, 5 steps) on 16 vCPUs (AMD EPYC), summing to 8.3 min.", "HSE06 single point with band energies (8 atoms, 100 k-points, bands at 2 k-points): 38 s on 16 vCPUs (AMD EPYC).", "r²SCAN single point with band energies, 2 runs (8 atoms, bands at 1 k-point): 22 s (100 k-points) and 32 s (160 k-points) on 4 vCPUs (AMD EPYC).", "HSE06 single point, 2 runs (24 atoms, 9 k-points, cell with vacuum): 9.5 to 9.9 min each on 16 vCPUs (AMD EPYC).", "Together these used 36 vCPU-hours.", "These runs were for 11 cuts of its faces together."]}}